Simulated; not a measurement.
{"formula": "CsAuSe2", "space_group": "Cmcm", "property": "orbital make-up of the electronic states", "method": {"name": "r²SCAN+rVV10, with Löwdin's projections of the states", "program": "our DFT code", "known_error": "In our tests on 61 crystals, our DFT code and VASP agreed within 0.05 eV on a centre and 1 point on a share nine times in ten, but another choice of orbitals often changes a share by 10 to 60% of itself, and typically moves a centre by 0.1 eV, or by 0.3 for an early metal's d and 0.7 for a metal's p."}, "notes": ["Our DFT code projects the states on free atoms' orbitals, made orthogonal by Löwdin's method, and our own script averages over energy, so counts and shares are approximate.", "A shell's centre is the mean energy of the middle 80% of its filled states, over all its element's atoms, and its marks are the means around their 10% and 90% points. Its count includes its share of the bonds, so a formally empty shell has one too.", "Energies are from the valence-band top, and states are counted down to −12 eV, or −17 for Cs 5p and Se 4p. A shell may have gaps between its marks, so its centre is a mean and needn't be a level. Weight in a distant band can pull a mark far out, and the centre too.", "The shares of the highest filled and the lowest empty state are means over any states that are degenerate with them. Those within 0.3 eV can differ, since a flatter band nearby can outweigh that state.", "The rest of the states lies in shells that aren't named, such as most elements' outer s, or in no orbital, as between the atoms. Most metals' empty p shells aren't projected on, so their neighbours' counts and shares take in part of that weight.", "The empty d shell of Cs isn't projected on, so the other atoms' shares take in part of that weight.", "These states are calculated without spin–orbit coupling, which would split Au 5d, Cs 5p and Se 4p."], "caution": "The crystal's structure or ground state is in some doubt; see the notes after the results.", "structure": {"cell": {"a": 6.383, "b": 13.811, "c": 7.354}, "sites": [["Cs", "4c", 0, 0.1548, 0.25], ["Au", "4c", 0, 0.4984, 0.25], ["Se", "8f", 0, 0.3799, 0.5021]], "relaxed_in": "r²SCAN+rVV10", "starting_structure": "a calculated one from the Alexandria database"}, "values": {"filled_shells": {"Cs 5p": {"electrons_per_atom": 6.0, "centre_eV": -8.13, "lower_mark_eV": -8.2, "upper_mark_eV": -8.0}, "Au 5d": {"electrons_per_atom": 9.2, "centre_eV": -4.29, "lower_mark_eV": -5.7, "upper_mark_eV": -2.5}, "Se 4p": {"electrons_per_atom": 4.7, "centre_eV": -1.94, "lower_mark_eV": -5.3, "upper_mark_eV": -0.4}}, "shares_within_0.3_eV_of_the_valence_band_top_percent": {"Se 4p": 84, "Au 5d": 13, "the rest": 3}, "shares_within_0.3_eV_of_the_conduction_band_bottom_percent": {"Se 4p": 66, "Au 5d": 22, "the rest": 12}, "shares_of_the_highest_filled_state_percent": {"Se 4p": 83, "Au 5d": 15, "the rest": 2}, "shares_of_the_lowest_empty_state_percent": {"Se 4p": 60, "Au 5d": 22, "the rest": 18}}, "ground_state": {"method": "r²SCAN+rVV10", "program": "our DFT code", "energy_above_hull_meV_per_atom": 65, "magnetic_order": "none"}, "notes_on_the_results": {"notes": ["The highest energy at which Cs 5p holds most of the states is −8.00 eV, and the next band begins 1.85 eV above that.", "The remaining notes are on the crystal's structure and ground state.", "The crystal lies 65 meV per atom above another structure of this formula, one built by analogy with a form of KAuSe₂, in space group P4/mbm.", "At its size, the gap in r²SCAN+rVV10 is typically 20 to 40% too narrow, by our tests, and can be under half the real one."]}, "run_times": {"this_property": ["Our DFT code, r²SCAN+rVV10 single point with density of states (8 atoms, 100 k-points, 800-point k-mesh for the density of states): 37 s on 16 vCPUs (Intel Xeon)."]}}